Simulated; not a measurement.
{"formula": "KH4Cl5", "space_group": "I4_1/a", "property": "band gap", "method": {"name": "HSE06, without phonons or spin–orbit coupling, but for the values that name the coupling", "program": "dft"}, "notes": ["HSE06's band edges were sought on its k-mesh, at points where the ground state's bands lie at or near their edges, and where its own levels pointed to a narrower gap. So a place that symmetry doesn't fix is usually taken from those bands, and is only rough.", "Coordinates of k are in the reciprocal axes of the conventional cell."], "values": {"band_gap_eV": 6.97, "gap_type": "indirect", "valence_top_at": "near k = (0.31, 0.44, 0)", "conduction_bottom_at": "Γ", "least_direct_gap_eV": 7.11, "least_direct_gap_at": "Γ", "band_gap_with_spin_orbit_eV": 6.97}, "structure": {"origin_choice": 2, "cell": {"a": 7.843, "c": 15.963}, "sites": [["K", "4a", 0, 0.25, 0.125], ["H", "16f", 0.1258, 0.0811, 0.6899], ["Cl", "4b", 0, 0.25, 0.625], ["Cl", "16f", 0.2156, 0.0338, 0.9834]], "relaxed_in": "r²SCAN", "starting_structure": "a guess, made by putting other elements into another crystal's structure, and relaxing or resizing it with learned potentials"}, "ground_state": {"method": "r²SCAN", "program": "dft", "energy_above_hull_meV_per_atom": 6, "band_gap_eV": 6.34, "magnetic_order": "none"}, "notes_on_the_results": {"notes": ["Spin–orbit coupling doesn't change the gap in r²SCAN on this structure, and so is taken not to change HSE06's."], "on_the_method": {"known_error": "In our tests on 19 halides to which it gave over 6 eV, HSE06 was 2 eV narrower than the measured gap on average."}}, "run_times": {"this_property": ["HSE06 single point with band energies (20 atoms, 16 k-points, bands at 3 k-points): 23 s on 16 vCPUs (Intel Xeon).", "r²SCAN+SOC single point with band energies (20 atoms, 16 k-points, with a search for the band edges over many further k-points): 16 s on 16 vCPUs (Intel Xeon).", "Together these used 10 vCPU-minutes.", "Of these, the runs added for a study of the band edges with spin–orbit coupling (methods run: r²SCAN+SOC) used 4.3 vCPU-minutes.", "A calculation may also rest on runs that weren't added for it."]}}